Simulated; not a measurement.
{"reaction": "Mo(NtBu)2(NMe2)2 + H2O → Mo(NtBu)2(NMe2)(OH) + HNMe2", "what": "Exchange of NMe2 in bis(tert-butylimido)bis(dimethylamido)molybdenum with H2O, in the gas", "ligands": {"NtBu": "tert-butylimido", "NMe2": "dimethylamido", "OH": "hydroxo"}, "about": "Each species is calculated as one uncharged molecule in vacuum, in its lowest form found, whatever its form in a real solid, liquid or vapour. Molecules are chosen to fill series, and some have never been made.", "series": ["Exchange of NMe2 in Mo(NtBu)2(NMe2)2 with a co-reactant, in the gas"], "method": {"program": "The DFT code, in Gaussian basis sets, with all electrons and scalar relativity (X2C).", "structures": "Shapes, conformers and spins were searched with the learned potential OrbMol-v2. The lowest few of each spin were then relaxed in PBE0-D3(BJ), which also gave the harmonic vibrations. That used x2c-TZVPPall on C and H, and the energies' basis on other atoms.", "energies": "Single points on those structures, each with a search for lower electronic states, in x2c-TZVPPall (quadruple zeta from K on) with added diffuse functions, and with no counterpoise correction. Open shells are unrestricted, and so is a singlet where that lowers it. Each species has the spin that is lowest in ωB97M-V, which is the main method. ωB97M(2) is a double hybrid.", "thermal_terms": "An ideal gas at 1 bar, of rigid rotors with PBE0-D3(BJ)'s unscaled harmonic vibrations. The entropy of modes under about 100 cm⁻¹ is damped by Grimme's formula. Only one conformer counts, so entropies and free energies of floppy molecules are rough. All the methods share these terms, and the spin–orbit shift.", "charges_and_bond_orders": "Intrinsic charges and spin populations come from the DFT code's own form of intrinsic atomic orbitals, and bond orders are Wiberg–Mayer indices in similar orbitals.", "spin_orbit_coupling": "Its shift is that of self-consistent two-component PBE0, in a triple-zeta basis with spin–orbit core potentials on heavy atoms. A light degenerate radical has its first-order lowering instead, and a free F, Cl or Br atom has its hydride's shift plus that lowering (an atom's from the DFT code's built-in PBE atom)."}, "check_against_measurements": "This reaction counts as unchecked, as the check had too few cases like it. On 30 measured exchange enthalpies (nearly all the mean, per ligand, of replacing all of a centre's halides, methyls or hydrides with HF or water), ωB97M-V is off by a mean of 5 kJ/mol (11%), and passes the marks that were set beforehand.", "check_of_the_search": "Of 139 random reactions that were searched again, with 2.5 times the effort and other random starts, 0 of 263 species and 2 of 32 saddles came out over 4 kJ/mol lower. The largest fall in a barrier was 41 kJ/mol (13%). The reaction enthalpies moved by a mean of 0.1 kJ/mol (0.04%). That leaves out 1 whose repeat hadn't ended.", "products_less_reactants": {"enthalpy_at_298_K_kJ_per_mol": {"ωB97M-V": -18.5, "PBE0-D3(BJ)": -13.3, "r²SCAN-D4": -19.5, "ωB97M(2)": -13.4}, "agreement": "The 4 values agree on its sign. They span 6 kJ/mol, or 33% of ωB97M-V's.", "its_parts_kJ_per_mol": {"ωB97M-V electronic energy": -21.7, "spin–orbit shift": 0.0, "PBE0-D3(BJ) zero-point energy": 7.9, "heating to 298 K": -4.8}, "PBE0-D3(BJ)_entropy_at_298_K_J_per_mol_K": 26, "ωB97M-V_Gibbs_energy_at_1_bar_kJ_per_mol": {"298 K": -26, "500 K": -33, "700 K": -40}, "D3(BJ)_dispersion's_part_of_PBE0's_value_kJ_per_mol": 13.6}, "barrier": {"path": "One step, in the reactant's spin, in which one molecule of the co-reactant binds to the centre, and passes a hydrogen to the leaving ligand's donor atom. No other mechanism was searched, and one may be faster. Any complex of the two reactants isn't calculated here. Where a Lewis acid meets a base such as NH3 or H2O, the barrier from their complex can be higher by 100 kJ/mol or more.", "search": "It's the lowest found in 48 tries with the learned potential OrbMol-v2, refined in PBE0-D3(BJ). Only the potential's own saddle, which lies close by, was followed downhill to both sides.", "check_against_measurements": "This kind of step is unchecked, as the check had no such case. A check on 9 measured activation energies (of β-hydride elimination from alkyls of B, Al and Ga, and of the decay of SiH4, Si2H6 and GeH4) missed its marks, as only 5 gave a saddle in PBE0. With ωB97M-V added for such saddles, 9 of the same cases give one, and ωB97M-V is off by a mean of 10 kJ/mol (6.3%), and most on Si2H6, whose saddle lies under its products. Its changes between like molecules are 83% off, and too few are clear for a verdict.", "from_the_separate_reactants_to_the_saddle_without_tunnelling": {"enthalpy_at_298_K_kJ_per_mol": {"ωB97M-V": 10.9, "PBE0-D3(BJ)": 9.3, "r²SCAN-D4": 3.0, "ωB97M(2)": 6.6}, "agreement": "The 4 values leave its sign open, as at least one is within 4 kJ/mol of zero. They span 8 kJ/mol, or 72% of ωB97M-V's.", "its_parts_kJ_per_mol": {"ωB97M-V electronic energy": 15.6, "spin–orbit shift": 0.1, "PBE0-D3(BJ) zero-point energy": 2.3, "heating to 298 K": -7.1}, "PBE0-D3(BJ)_entropy_at_298_K_J_per_mol_K": -172, "ωB97M-V_Gibbs_energy_at_1_bar_kJ_per_mol": {"298 K": 62, "500 K": 96, "700 K": 130}, "D3(BJ)_dispersion's_part_of_PBE0's_value_kJ_per_mol": -18.5}, "saddle_in_PBE0-D3(BJ)": {"imaginary_wavenumber_cm⁻¹": 683, "breaking": [{"bond": "O–H", "length_Å": 1.137, "order": 0.48}, {"bond": "Mo–N", "length_Å": 2.169, "order": 0.49}], "forming": [{"bond": "N–H", "length_Å": 1.354, "order": 0.37}, {"bond": "Mo–O", "length_Å": 2.333, "order": 0.23}], "moving_hydrogen's_intrinsic_charge_e": 0.33, "centre's_intrinsic_charge_e": 1.41, "atoms_Å": "Mo 0.000 0.000 0.000; C 0.800 2.105 3.019; C 1.800 1.575 1.992; C 2.936 0.836 2.699; C 2.361 2.724 1.159; N 1.124 0.635 1.149; H 0.394 1.284 3.611; H -0.029 2.605 2.516; H 1.283 2.817 3.691; H 3.643 0.438 1.969; H 3.471 1.510 3.370; H 2.541 0.001 3.279; H 1.554 3.264 0.664; H 3.040 2.343 0.394; H 2.909 3.426 1.791; C 0.204 3.082 -2.266; C -1.025 2.541 -1.535; C -1.470 3.524 -0.452; C -2.160 2.311 -2.532; N -0.681 1.297 -0.916; H 1.033 3.219 -1.572; H 0.521 2.387 -3.044; H -0.027 4.042 -2.733; H -2.325 3.125 0.095; H -0.663 3.700 0.259; H -1.757 4.479 -0.898; H -1.858 1.586 -3.289; H -2.429 3.245 -3.031; H -3.046 1.926 -2.024; C 0.482 -1.003 -2.848; N 1.198 -0.838 -1.602; C 2.525 -0.301 -1.814; H 1.026 -1.674 -3.526; H -0.504 -1.440 -2.668; H 0.327 -0.049 -3.368; H 3.079 -0.918 -2.534; H 3.076 -0.290 -0.874; H 2.501 0.724 -2.206; C -2.940 -0.041 0.827; N -1.618 -0.595 0.976; C -1.497 -1.320 2.219; H -3.048 0.449 -0.137; H -3.167 0.693 1.617; H -3.701 -0.831 0.896; H -0.497 -1.731 2.336; H -2.216 -2.151 2.261; H -1.706 -0.667 3.080; O 0.585 -2.248 0.218; H 1.035 -1.888 -0.763; H -0.142 -2.855 0.075"}}, "rates": {"method": "Transition-state theory for this one path, with no tunnelling or recrossing, for a free precursor molecule in 100 Pa of the co-reactant. It's capped where the step or its reverse would outrun the collisions of hard spheres 5 Å across. Where the two bind by over about 90 kJ/mol, most of the precursor can be held as their complex, and reacts more slowly than this. It's the forward rate alone, in the high-pressure limit, so a small molecule at a reactor's pressure can be far slower, and a surface far faster. The rates aren't checked against measurements, and an error of 10 kJ/mol changes one 8-fold at 300 °C. The methods share their entropies, whose error can be tenfold too, and isn't in the spread.", "200 °C": {"log10_of_the_rate_per_s": {"ωB97M-V": -0.2, "PBE0-D3(BJ)": 0.0, "r²SCAN-D4": 0.7, "ωB97M(2)": 0.3}, "spread_across_methods_in_powers_of_ten": 0.9, "in_ωB97M-V": {"set_by": "the saddle", "ΔH_kJ_per_mol": 11, "log10_of_the_prefactor_of_exp(−ΔH/RT)_per_s": 1.0}}, "300 °C": {"log10_of_the_rate_per_s": {"ωB97M-V": 0.2, "PBE0-D3(BJ)": 0.3, "r²SCAN-D4": 0.9, "ωB97M(2)": 0.6}, "spread_across_methods_in_powers_of_ten": 0.7, "in_ωB97M-V": {"set_by": "the saddle", "ΔH_kJ_per_mol": 11, "log10_of_the_prefactor_of_exp(−ΔH/RT)_per_s": 1.2}}, "400 °C": {"log10_of_the_rate_per_s": {"ωB97M-V": 0.4, "PBE0-D3(BJ)": 0.5, "r²SCAN-D4": 1.0, "ωB97M(2)": 0.8}, "spread_across_methods_in_powers_of_ten": 0.6, "in_ωB97M-V": {"set_by": "the saddle", "ΔH_kJ_per_mol": 12, "log10_of_the_prefactor_of_exp(−ΔH/RT)_per_s": 1.3}}}, "species": [{"species": "Mo(NtBu)2(NMe2)2", "name": "bis(tert-butylimido)bis(dimethylamido)molybdenum", "formula": "C12H30MoN4", "spin": "singlet", "starts_relaxed": {"by the learned potential": 48, "by DFT, until clearly higher": 2}, "in_PBE0-D3(BJ)": {"bonds_to_the_centre": [{"ligand": "NtBu", "count": 2, "distances_Å": {"Mo–N": 1.74}, "bond_order": 1.79, "relaxed_force_constant_N_per_m": 644, "ligand's_intrinsic_charge_e": -0.41}, {"ligand": "NMe2", "count": 2, "distances_Å": {"Mo–N": 1.96}, "bond_order": 0.86, "relaxed_force_constant_N_per_m": 337, "ligand's_intrinsic_charge_e": -0.29}], "angles_degrees": {"N–Mo–N": [107, 113, 115]}, "centre's_charge_e": {"intrinsic": 1.4, "Bader": 2.31}, "dipole_moment_D": 0.23, "highest_filled_level_eV": -5.5, "orbital_gap_eV": 5.1, "zero_point_energy_kJ_per_mol": 1093.5, "entropy_at_298_K_J_per_mol_K": 685, "strongest_harmonic_infrared_bands_[cm⁻¹,km/mol]": [[1004, 252], [1273, 448], [2972, 558], [3009, 179], [3136, 180]], "atoms_Å": "Mo 0.000 0.000 0.000; C 0.527 2.240 3.073; C 1.573 1.736 2.079; C 2.737 1.087 2.828; C 2.086 2.891 1.222; N 0.970 0.745 1.237; H 0.146 1.413 3.674; H -0.312 2.692 2.543; H 0.962 2.986 3.743; H 3.481 0.713 2.123; H 3.219 1.808 3.491; H 2.381 0.248 3.429; H 1.261 3.358 0.683; H 2.809 2.527 0.490; H 2.569 3.648 1.844; C -0.408 3.009 -2.354; C -1.477 2.312 -1.512; C -1.924 3.222 -0.370; C -2.676 1.948 -2.387; N -0.927 1.102 -0.976; H 0.456 3.258 -1.737; H -0.074 2.354 -3.160; H -0.803 3.928 -2.793; H -2.662 2.714 0.252; H -1.072 3.486 0.259; H -2.367 4.141 -0.759; H -2.369 1.283 -3.195; H -3.120 2.845 -2.825; H -3.438 1.440 -1.794; C 0.950 -1.197 -2.595; N 1.220 -0.955 -1.200; C 2.496 -1.487 -0.791; H 0.898 -2.273 -2.811; H 0.004 -0.746 -2.888; H 1.744 -0.775 -3.228; H 2.531 -2.579 -0.912; H 2.694 -1.256 0.254; H 3.311 -1.065 -1.398; C -1.012 -1.836 2.160; N -1.269 -1.196 0.895; C -2.569 -1.529 0.369; H -0.045 -1.533 2.557; H -1.013 -2.931 2.062; H -1.785 -1.574 2.898; H -2.755 -1.002 -0.565; H -3.363 -1.260 1.081; H -2.658 -2.608 0.176"}}, {"species": "H2O", "name": "water", "formula": "H2O", "smiles": "O", "spin": "singlet"}, {"species": "Mo(NtBu)2(NMe2)(OH)", "name": "bis(tert-butylimido)(dimethylamido)(hydroxo)molybdenum", "formula": "C10H25MoN3O", "spin": "singlet", "starts_relaxed": {"by the learned potential": 48, "by DFT, until clearly higher": 2}, "in_PBE0-D3(BJ)": {"bonds_to_the_centre": [{"ligand": "NtBu", "count": 2, "distances_Å": {"Mo–N": 1.732}, "bond_order": 1.81, "relaxed_force_constant_N_per_m": 671, "ligand's_intrinsic_charge_e": -0.38}, {"ligand": "NMe2", "count": 1, "distances_Å": {"Mo–N": 1.945}, "bond_order": 0.92, "relaxed_force_constant_N_per_m": 354, "ligand's_intrinsic_charge_e": -0.26}, {"ligand": "OH", "count": 1, "distances_Å": {"Mo–O": 1.924}, "bond_order": 0.76, "relaxed_force_constant_N_per_m": 333, "ligand's_intrinsic_charge_e": -0.45}], "angles_degrees": {"N–Mo–N": [106, 107, 113], "N–Mo–O": [108, 110, 113]}, "centre's_charge_e": {"intrinsic": 1.48, "Bader": 2.37}, "dipole_moment_D": 1.99, "highest_filled_level_eV": -6.13, "orbital_gap_eV": 5.56, "zero_point_energy_kJ_per_mol": 915.1, "entropy_at_298_K_J_per_mol_K": 628, "strongest_harmonic_infrared_bands_[cm⁻¹,km/mol]": [[649, 268], [1012, 160], [1274, 430], [2982, 218], [3135, 177]], "atoms_Å": "Mo 0.000 0.000 0.000; C 0.384 3.474 1.632; C 1.285 2.248 1.769; C 1.495 1.916 3.246; C 2.631 2.502 1.096; N 0.635 1.130 1.150; H -0.586 3.284 2.092; H 0.222 3.710 0.579; H 0.840 4.339 2.118; H 1.971 2.752 3.763; H 2.134 1.037 3.351; H 0.539 1.706 3.727; H 3.152 3.331 1.580; H 3.260 1.612 1.157; H 2.490 2.751 0.044; C 2.461 0.912 -2.762; C 0.946 1.106 -2.763; C 0.601 2.590 -2.655; C 0.343 0.520 -4.039; N 0.392 0.403 -1.640; H 2.895 1.312 -1.845; H 2.707 -0.150 -2.821; H 2.913 1.422 -3.616; H 1.002 3.140 -3.509; H 1.020 3.012 -1.741; H -0.481 2.727 -2.630; H -0.742 0.637 -4.035; H 0.743 1.026 -4.920; H 0.573 -0.543 -4.114; C 1.339 -2.091 1.669; N 0.857 -1.708 0.362; C 1.229 -2.663 -0.654; H 2.434 -2.188 1.672; H 0.919 -3.059 1.969; H 1.057 -1.353 2.417; H 0.877 -2.342 -1.632; H 2.321 -2.784 -0.699; H 0.797 -3.649 -0.440; O -1.910 -0.068 0.225; H -2.443 -0.185 -0.562"}}, {"species": "HNMe2", "name": "dimethylamine", "formula": "C2H7N", "smiles": "CNC", "spin": "singlet"}], "run_times": ["search over shapes, conformers and spins, with the learned potential OrbMol-v2, 4 runs (3 to 47 atoms): 13 to 861 s each on 4 vCPUs (AMD EPYC).", "PBE0-D3(BJ) relaxations and vibrations, in the DFT code, 2 runs (40 to 47 atoms): 640 to 870 s each on 16 vCPUs (AMD EPYC).", "single points in four functionals, with PBE0's charges and bond orders, in the DFT code, 2 runs (40 to 47 atoms): 219 to 296 s each on 16 vCPUs (AMD EPYC).", "PBE0-D3(BJ) relaxations and vibrations, in the DFT code, 2 runs (3 to 10 atoms): 7 to 17 s each on 4 vCPUs (AMD EPYC).", "single points in four functionals, with PBE0's charges and bond orders, in the DFT code, 2 runs (3 to 10 atoms): 13 to 28 s each on 4 vCPUs (AMD EPYC).", "PBE0 single points without and with spin–orbit coupling, in the DFT code, 3 runs (40 to 50 atoms): 21 to 31 s each on 16 vCPUs (AMD EPYC).", "PBE0 single points without and with spin–orbit coupling, in the DFT code, 2 runs (3 to 10 atoms): 3 to 4 s each on 4 vCPUs (AMD EPYC).", "search for the saddle point, with the learned potential OrbMol-v2 (50 atoms): 2,200 s on 4 vCPUs (AMD EPYC).", "PBE0-D3(BJ) saddle search and vibrations, in the DFT code (50 atoms): 314 s on 32 vCPUs (AMD EPYC).", "single points in four functionals, with PBE0's charges and bond orders, in the DFT code (50 atoms): 214 s on 32 vCPUs (AMD EPYC)."]}